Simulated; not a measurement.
{"material": "RuZn₃ on InAs(001)", "family": "metallic compounds on III–V and II–VI semiconductors", "design": {"semiconductor": "InAs", "face": "(001)", "contact": "RuZn3"}, "name": "RuZn₃ on InAs(001)", "semiconductor": "InAs", "semiconductor_face": "(001)", "contact": "RuZn3", "contact_structure": "relaxed from COD 7007706", "contact_space_group": "I4/mmm", "spin": "none, so any magnetic order is left out", "terminating_element": null, "segregated_element": null, "method": "Periodic cells of alternating semiconductor and contact, each with two interfaces and its own orientation of the contact, which takes the strain. The learned potential PET-MAD chose each cell's endings and arrangement. Our DFT code then relaxed all but the semiconductor's middle in r²SCAN (PAW, 480 eV). A barrier joins r²SCAN's Fermi level to the bulk's HSE06 band edges through the electrostatic potential in that middle, with spin–orbit coupling in the valence edge. It and the interface energy are means of the cell's two interfaces. The interface energy is against the bulk semiconductor and the strained contact, whose strain energy is the learned potential's, at the chemical potentials given, and against the pure element for any added atoms. A relaxation has settled once its forces are under 0.12 eV/Å and the next step promises under 0.03 eV, or once they are under 0.35 eV/Å and two steps have gained under 0.03 eV.", "check_against_measurements": {"summary": "This method failed its comparison with measurements on such contacts. Against 47 published barriers of cleanly laid contacts on III–V crystals, nearly all pure metals and two on an antimony-covered face, it was 0.30 eV off (root mean square), and 0.19 eV too low on average. The difference between two contacts on one crystal was 0.22 eV off, which is worse than the 0.17 eV of predicting none, though the difference between two semiconductors under one metal did beat that. These compounds, the ordered alloys and interface energies are unchecked. So these values are this method's, and aren't known to be a real contact's.", "properties": {}}, "notes": ["with one cell, the barrier is that of the arrangement found, and another search could give a different one", "arsenic's chemical potential is against its layers as r²SCAN relaxed them, which lie much further apart than in grey arsenic", "every interface is clean and at 0 K; the search lets the outer 3 to 4 Å of each crystal mix, which for a reactive metal can take up most or all of the contact, as that may be only 11 Å thick", "the search is short and can miss the lowest arrangement, and the barriers have no image lowering or band bending", "the k-mesh is shifted to leave out the zone's centre, so states at a band's very edge aren't sampled; a negative barrier means that the Fermi level lies in the band, and its size is rough", "VASP supplied the band edges' small steps from the k-mesh to the true extrema, and the spin–orbit shift"], "caution": "Some of these results are doubtful; see the notes after them.", "electron_barrier_eV": -0.43, "hole_barrier_eV": 0.68, "hse06_band_gap_eV": 0.25, "interface_energy_J_per_m2": 0.76, "values_are": "means over the cells", "cells_without_a_result": 0, "barrier_standard_error_eV": 0.17, "barrier_standard_error_is": "from the difference between a cell's two interfaces", "chemical_potentials_against_the_elements_eV": {"In": -0.39, "As": -0.39, "Ru": -0.34, "Zn": -0.11}, "cells": [{"contact_face": "(001)", "contact_strains_percent": [3.2, 3.2], "area_angstrom2": 74.6, "formula": "As32In28Ru20Zn72", "electron_barrier_eV": -0.43, "hole_barrier_eV": 0.68, "interface_energy_J_per_m2": 0.76, "rough_electron_barriers_at_the_semiconductors_upper_and_lower_faces_from_the_field_in_its_middle_eV": [-0.6, -0.26], "k_mesh": [4, 4, 1], "largest_force_eV_per_angstrom": 0.067, "relaxation_settled": true, "thickest_mixed_layer_angstrom": 0.0, "contact_atoms": 92, "contact_atoms_over_3.6_angstrom_from_the_semiconductors": 72, "structure_from_the_learned_potential": {"lattice_angstrom": [[8.638, 0.0, 0.0], [0.0, 8.638, 0.0], [2.97, 0.478, 40.081]], "species": ["Ru", "Ru", "Ru", "Ru", "Ru", "Zn", "Zn", "Zn", "Zn", "Zn", "Zn", "Zn", "Zn", "Zn", "Zn", "Zn", "Zn", "Zn", "Zn", "Zn", "As", "As", "As", "As", "In", "In", "In", "In", "As", "As", "As", "As", "In", "In", "In", "In", "As", "As", "As", "As", "In", "In", "In", "In", "As", "As", "As", "As", "In", "In", "In", "In", "As", "As", "As", "As", "In", "In", "In", "In", "As", "As", "As", "As", "In", "In", "In", "In", "As", "As", "As", "As", "In", "In", "In", "In", "As", "As", "As", "As", "Zn", "Zn", "Zn", "Zn", "Zn", "Zn", "Zn", "Zn", "Zn", "Zn", "Zn", "Zn", "Zn", "Zn", "Zn", "Ru", "Zn", "Zn", "Ru", "Ru", "Ru", "Ru", "Zn", "Zn", "Zn", "Zn", "Zn", "Zn", "Zn", "Zn", "Zn", "Zn", "Ru", "Ru", "Ru", "Ru", "Ru", "Zn", "Zn", "Zn", "Zn", "Zn", "Zn", "Zn", "Zn", "Zn", "Zn", "Zn", "Zn", "Zn", "Zn", "Zn", "Zn", "Zn", "Zn", "Zn", "Zn", "Ru", "Ru", "Ru", "Ru", "Ru", "Zn", "Zn", "Zn", "Zn", "Zn", "Zn", "Zn", "Zn", "Zn", "Zn"], "cartesian_positions_angstrom": [[6.024, 2.98, -13.752], [2.724, 1.262, -13.739], [7.832, 8.084, -13.712], [0.898, 4.8, -13.71], [4.36, 6.442, -13.641], [6.941, 5.582, -13.621], [1.785, 7.308, -13.621], [5.267, 0.336, -13.616], [3.466, 3.893, -13.609], [0.059, 2.132, -13.574], [6.982, 1.324, -11.915], [1.778, 2.908, -11.885], [4.396, 2.107, -11.88], [5.237, 4.667, -11.868], [7.845, 3.811, -11.858], [0.889, 0.445, -11.864], [3.486, 8.21, -11.842], [0.044, 6.444, -11.798], [2.64, 5.663, -11.705], [6.08, 7.217, -11.681], [6.839, 5.078, -9.984], [1.82, 7.824, -9.97], [6.096, 0.274, -9.933], [2.516, 4.043, -9.903], [8.347, 8.622, -8.426], [0.292, 4.358, -8.395], [4.657, 4.312, -8.395], [3.978, 8.612, -8.384], [4.323, 6.463, -6.88], [4.32, 2.146, -6.885], [-0.001, 6.492, -6.854], [-0.001, 2.161, -6.928], [6.478, 2.16, -5.344], [6.478, 6.478, -5.344], [2.16, 2.16, -5.344], [2.16, 6.478, -5.344], [6.478, 4.319, -3.818], [6.478, 0.0, -3.818], [2.16, 4.319, -3.818], [2.16, 0.0, -3.818], [0.0, 0.0, -2.29], [0.0, 4.319, -2.29], [4.319, 0.0, -2.29], [4.319, 4.319, -2.29], [0.0, 2.16, -0.764], [0.0, 6.478, -0.764], [4.319, 2.16, -0.764], [4.319, 6.478, -0.764], [2.16, 6.478, 0.764], [2.16, 2.16, 0.764], [6.478, 6.478, 0.764], [6.478, 2.16, 0.764], [2.16, 0.0, 2.29], [2.16, 4.319, 2.29], [6.478, 0.0, 2.29], [6.478, 4.319, 2.29], [4.319, 4.319, 3.818], [4.319, 0.0, 3.818], [0.0, 4.319, 3.818], [0.0, 0.0, 3.818], [4.319, 6.478, 5.344], [4.319, 2.16, 5.344], [0.0, 6.478, 5.344], [0.0, 2.16, 5.344], [6.476, 2.16, 6.837], [6.48, 6.487, 6.837], [2.157, 2.144, 6.865], [2.161, 6.502, 6.866], [6.476, 0.005, 8.364], [6.477, 4.323, 8.371], [2.158, 4.322, 8.397], [2.157, 8.641, 8.472], [4.344, 4.325, 9.906], [8.609, 4.328, 9.904], [4.365, 8.617, 9.934], [8.585, 0.043, 9.933], [0.032, 2.189, 11.525], [4.294, 6.471, 11.525], [8.32, 6.54, 11.523], [4.655, 2.113, 11.528], [1.958, 5.64, 11.836], [2.375, 3.017, 11.851], [7.345, 2.612, 13.623], [5.596, 6.054, 13.632], [3.829, 0.92, 13.691], [0.474, 7.744, 13.693], [8.204, 5.217, 13.735], [4.733, 3.453, 13.738], [3.062, 7.015, 13.77], [1.247, 1.648, 13.771], [6.468, 0.016, 13.798], [2.153, 4.336, 13.898], [2.153, 0.011, 15.484], [7.34, 6.896, 15.487], [5.601, 1.769, 15.489], [6.472, 4.331, 15.481], [0.393, 3.431, 15.485], [3.908, 5.234, 15.491], [8.146, 0.825, 15.577], [4.796, 7.836, 15.582], [1.293, 6.064, 15.616], [3.012, 2.598, 15.617], [5.62, 6.057, 17.318], [2.154, 4.331, 17.33], [7.329, 2.603, 17.316], [3.883, 0.874, 17.345], [0.426, 7.787, 17.345], [3.032, 6.938, 17.327], [8.194, 5.181, 17.322], [4.751, 3.482, 17.321], [1.272, 1.723, 17.323], [6.473, 0.011, 17.368], [4.747, 7.778, 19.054], [1.294, 6.054, 19.042], [6.475, 4.328, 19.037], [3.013, 2.604, 19.037], [8.2, 0.882, 19.054], [3.883, 5.194, 19.218], [0.421, 3.465, 19.216], [5.606, 1.749, 19.229], [2.152, 0.013, 19.233], [7.339, 6.914, 19.235], [5.605, 6.052, 20.974], [2.154, 4.326, 20.967], [7.337, 2.608, 20.984], [3.879, 0.883, 20.97], [0.43, 7.786, 20.972], [3.015, 6.918, 20.976], [8.206, 5.185, 20.974], [4.738, 3.463, 20.97], [1.293, 1.751, 20.973], [6.469, 0.02, 20.976], [4.741, 7.789, 22.712], [1.29, 6.051, 22.714], [6.464, 4.327, 22.718], [3.016, 2.602, 22.732], [8.206, 0.874, 22.713], [3.878, 5.174, 22.895], [0.444, 3.464, 22.909], [5.59, 1.74, 22.907], [2.158, 0.025, 22.895], [7.334, 6.916, 22.889], [6.486, -0.004, 24.603], [3.019, 6.92, 24.574], [8.184, 5.206, 24.608], [4.729, 3.476, 24.649], [1.314, 1.725, 24.647], [3.883, 0.885, 24.652], [0.421, 7.771, 24.603], [5.61, 6.067, 24.608], [2.156, 4.32, 24.648], [7.338, 2.598, 24.579]]}, "structure_relaxed_in_r2scan": {"lattice_angstrom": [[8.638, 0.0, 0.0], [0.0, 8.638, 0.0], [2.979, 0.473, 40.199]], "species": ["Ru", "Ru", "Ru", "Ru", "Ru", "Zn", "Zn", "Zn", "Zn", "Zn", "Zn", "Zn", "Zn", "Zn", "Zn", "Zn", "Zn", "Zn", "Zn", "Zn", "As", "As", "As", "As", "In", "In", "In", "In", "As", "As", "As", "As", "In", "In", "In", "In", "As", "As", "As", "As", "In", "In", "In", "In", "As", "As", "As", "As", "In", "In", "In", "In", "As", "As", "As", "As", "In", "In", "In", "In", "As", "As", "As", "As", "In", "In", "In", "In", "As", "As", "As", "As", "In", "In", "In", "In", "As", "As", "As", "As", "Zn", "Zn", "Zn", "Zn", "Zn", "Zn", "Zn", "Zn", "Zn", "Zn", "Zn", "Zn", "Zn", "Zn", "Zn", "Ru", "Zn", "Zn", "Ru", "Ru", "Ru", "Ru", "Zn", "Zn", "Zn", "Zn", "Zn", "Zn", "Zn", "Zn", "Zn", "Zn", "Ru", "Ru", "Ru", "Ru", "Ru", "Zn", "Zn", "Zn", "Zn", "Zn", "Zn", "Zn", "Zn", "Zn", "Zn", "Zn", "Zn", "Zn", "Zn", "Zn", "Zn", "Zn", "Zn", "Zn", "Zn", "Ru", "Ru", "Ru", "Ru", "Ru", "Zn", "Zn", "Zn", "Zn", "Zn", "Zn", "Zn", "Zn", "Zn", "Zn"], "cartesian_positions_angstrom": [[6.017, 2.998, -13.767], [2.706, 1.256, -13.755], [7.815, 8.081, -13.717], [0.89, 4.812, -13.714], [4.355, 6.453, -13.618], [6.934, 5.58, -13.672], [1.779, 7.318, -13.671], [5.274, 0.347, -13.653], [3.439, 3.904, -13.646], [0.045, 2.132, -13.61], [6.974, 1.364, -11.919], [1.753, 2.884, -11.898], [4.371, 2.122, -11.981], [5.245, 4.673, -11.907], [7.845, 3.818, -11.879], [0.864, 0.44, -11.884], [3.464, 8.218, -11.888], [0.035, 6.449, -11.882], [2.605, 5.644, -11.707], [6.103, 7.25, -11.686], [6.818, 5.09, -9.957], [1.842, 7.827, -9.944], [6.138, 0.309, -9.905], [2.502, 3.998, -9.889], [8.373, 8.608, -8.436], [0.278, 4.357, -8.421], [4.654, 4.31, -8.411], [3.992, 8.642, -8.409], [4.321, 6.475, -6.884], [4.321, 2.158, -6.862], [-0.0, 6.484, -6.838], [0.001, 2.161, -6.926], [6.478, 2.16, -5.344], [6.478, 6.478, -5.344], [2.16, 2.16, -5.344], [2.16, 6.478, -5.344], [6.478, 4.319, -3.818], [6.478, 0.0, -3.818], [2.16, 4.319, -3.818], [2.16, 0.0, -3.818], [0.0, 0.0, -2.29], [0.0, 4.319, -2.29], [4.319, 0.0, -2.29], [4.319, 4.319, -2.29], [0.0, 2.16, -0.764], [0.0, 6.478, -0.764], [4.319, 2.16, -0.764], [4.319, 6.478, -0.764], [2.16, 6.478, 0.764], [2.16, 2.16, 0.764], [6.478, 6.478, 0.764], [6.478, 2.16, 0.764], [2.16, 0.0, 2.29], [2.16, 4.319, 2.29], [6.478, 0.0, 2.29], [6.478, 4.319, 2.29], [4.319, 4.319, 3.818], [4.319, 0.0, 3.818], [0.0, 4.319, 3.818], [0.0, 0.0, 3.818], [4.319, 6.478, 5.344], [4.319, 2.16, 5.344], [0.0, 6.478, 5.344], [0.0, 2.16, 5.344], [6.474, 2.135, 6.837], [6.483, 6.509, 6.837], [2.158, 2.142, 6.883], [2.16, 6.501, 6.883], [6.479, 0.003, 8.378], [6.478, 4.322, 8.304], [2.16, 4.322, 8.396], [2.159, 8.641, 8.468], [4.38, 4.332, 9.88], [8.576, 4.316, 9.878], [4.362, 8.614, 9.961], [8.595, 0.037, 9.963], [-0.008, 2.199, 11.519], [4.326, 6.454, 11.518], [8.314, 6.49, 11.468], [4.645, 2.158, 11.467], [1.969, 5.651, 11.833], [2.354, 2.998, 11.842], [7.35, 2.591, 13.668], [5.597, 6.066, 13.67], [3.842, 0.919, 13.725], [0.463, 7.739, 13.725], [8.213, 5.224, 13.757], [4.733, 3.435, 13.756], [3.044, 7.017, 13.779], [1.263, 1.642, 13.782], [6.47, 0.01, 13.859], [2.155, 4.331, 13.899], [2.152, 0.01, 15.522], [7.343, 6.899, 15.519], [5.601, 1.758, 15.517], [6.473, 4.33, 15.446], [0.408, 3.437, 15.505], [3.901, 5.224, 15.506], [8.187, 0.832, 15.543], [4.755, 7.824, 15.545], [1.304, 6.078, 15.585], [3.005, 2.582, 15.585], [5.618, 6.058, 17.319], [2.154, 4.331, 17.334], [7.329, 2.599, 17.31], [3.882, 0.871, 17.361], [0.422, 7.787, 17.365], [3.031, 6.927, 17.349], [8.199, 5.19, 17.325], [4.75, 3.472, 17.322], [1.274, 1.732, 17.347], [6.471, 0.008, 17.357], [4.751, 7.772, 19.048], [1.299, 6.05, 19.041], [6.477, 4.322, 19.019], [3.013, 2.61, 19.035], [8.186, 0.892, 19.046], [3.887, 5.189, 19.238], [0.424, 3.469, 19.235], [5.604, 1.743, 19.242], [2.152, 0.013, 19.259], [7.34, 6.915, 19.251], [5.609, 6.051, 21.006], [2.16, 4.327, 21.003], [7.334, 2.605, 21.016], [3.875, 0.879, 21.006], [0.427, 7.787, 21.005], [3.02, 6.914, 21.012], [8.209, 5.188, 21.005], [4.741, 3.457, 21.004], [1.287, 1.753, 21.008], [6.469, 0.018, 21.008], [4.74, 7.791, 22.774], [1.3, 6.05, 22.777], [6.468, 4.322, 22.781], [3.013, 2.603, 22.792], [8.204, 0.882, 22.776], [3.892, 5.168, 22.972], [0.442, 3.476, 22.98], [5.582, 1.744, 22.979], [2.149, 0.028, 22.968], [7.339, 6.914, 22.97], [6.484, -0.002, 24.679], [3.02, 6.92, 24.644], [8.186, 5.209, 24.69], [4.726, 3.472, 24.735], [1.31, 1.732, 24.723], [3.873, 0.887, 24.724], [0.418, 7.778, 24.687], [5.616, 6.063, 24.693], [2.162, 4.317, 24.72], [7.335, 2.602, 24.651]]}}], "notes_on_the_results": {"notes": ["in cell 1 the two interfaces together are rich in the semiconductor's anions, as the search could choose among a face's endings and add atoms; a real contact with fewer to draw on could have another barrier", "the chemical potentials given are in the middle of the range that the two crystals allow; the search could add or remove atoms at those, as if from a reservoir, and the interface energy includes what that gained; had the two crystals been their only source, with pure elements left over, the same cells would give about 1.1 J/m², or less if those elements reacted in turn", "at electron barriers under 0.11 eV the Fermi level is inside r²SCAN's own conduction band, whose electrons may hold the barrier up"]}, "run_times": ["structure search with the learned potential PET-MAD (152 atoms): 1,371 s on 16 vCPUs (AMD EPYC).", "r²SCAN relaxation in our DFT code (152 atoms): 364 s on 16 vCPUs (AMD EPYC).", "r²SCAN single point in our DFT code (152 atoms): 474 s on 60 vCPUs (AMD EPYC)."]}